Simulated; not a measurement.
{"formula": "Y6Ru5Rh", "space_group": "Immm", "property": "optical response and colour of a metal", "method": {"name": "r²SCAN", "program": "dft", "known_error": "In our tests on 21 metals, its reflectance near 633 nm missed the measured one by 4 percentage points in the median, but by 19 to 28 in copper, TiN and AuAl₂, and in an earlier test by 38 in VN."}, "notes": ["The spectrum is that of independent particles, without local fields or spin–orbit coupling. The free electrons' damping isn't calculated, but taken as 0.1 eV. The transitions between bands are smeared by 0.1 eV, and their lifetimes, which would smooth peaks and dips, are left out.", "A reflectance is a flat surface's at normal incidence, and the colour is that of its mirror reflection in daylight. They and ε are means over polarisations. The film is free-standing and has that mean ε, and the sunlight is AM1.5G. The sphere is far smaller than the wavelength, and a value for a range is a mean over photon energy. The dip is the lowest clear local minimum from 390 to 750 nm, and its place is only rough.", "The lowest plasmon is taken as the first energy at which ε₁ rises through zero with an ε₂ under 2, or under 5 if that zero is sharp. The strongest peak of energy loss can lie far higher. Over 8 eV ε₁ often grazes zero, so the plasmon can be many eV wide, and another zero could have counted. Its energy hasn't been tested against measurement."], "structure": {"cell": {"a": 4.804, "b": 6.784, "c": 14.403}, "sites": [["Y", "4g", 0, 0.2479, 0], ["Y", "8l", 0, 0.2511, 0.3325], ["Ru", "2b", 0, 0.5, 0.5], ["Ru", "4i", 0, 0, 0.166], ["Ru", "4j", 0.5, 0, 0.3336], ["Rh", "2c", 0.5, 0.5, 0]], "relaxed_in": "r²SCAN", "starting_structure": "a guess, made by putting other elements into another crystal's structure, and relaxing or resizing it with learned potentials"}, "values": {"unscreened_plasma_energy_of_free_electrons_eV": 5.85, "least_unscreened_plasma_energy_over_polarisations_eV": 5.44, "polarisation_of_plasmon_and_onset": "along b", "lowest_plasmon_eV": 11.58, "interband_onset_eV": null, "reflectance_percent": {"450 nm": 35, "550 nm": 43, "633 nm": 49, "650 nm": 50}, "permittivity_at_633_nm": {"ε1": -2.3, "ε2": 11}, "dip_in_reflectance": {"wavelength_nm": 420, "reflectance_percent": 35}, "interband_ε2": {"0.5 eV": 31, "0.75 eV": 14, "1 eV": 11, "1.25 eV": 9.4, "1.5 eV": 9.9, "2 eV": 11, "3 eV": 9.2, "5 eV": 10}, "plasmonic_quality_−ε1/ε2_at_633_nm": 0.2, "colour_CIELAB": {"L*": 72, "a*": 3, "b*": 9, "C*": 10}, "sunlight_absorbed_by_an_opaque_piece_percent": 40, "daylight_through_a_10_nm_film_percent": 40, "width_of_hyperbolic_range_eV": 0.0, "absorption_of_a_small_sphere_in_water_um2_per_um3": {"400 to 700 nm": 20, "700 to 1350 nm": 8.2}, "mean_interband_ε2_from_800_to_2500_nm": 13}, "ground_state": {"method": "r²SCAN", "program": "dft", "energy_above_hull_meV_per_atom": 18, "magnetic_order": "none"}, "notes_on_the_results": {"notes": ["The free electrons' plasma energy is 5.85 eV (5.4 along a, 6.4 along b and 5.6 along c). The plasmon is given for light polarised along b, where the crystal conducts best. That polarisation's ε₁ first rises through zero at 2.30 eV, but with an ε₂ of 10 that is too damped to count as a plasmon. The lowest zero that is sharp, or has little loss, is the plasmon at 11.58 eV.", "Up to 8 eV, the mean ε₂ of the transitions between bands has local peaks of 11 at 1.8 eV, 17 at 3.9 eV and 8.0 at 6.6 eV. For light polarised along b, the ε₂ of the transitions between bands is already over 1 at 0.3 eV, the lowest energy that is looked at, so no onset is given. A clear window, in which it stays under 1 just above the plasmon, is looked for only where the plasmon lies under 5 eV.", "Between 0.5 and 5 eV, a small sphere of it in water absorbs with its most prominent peak at 2.40 eV, where its cross-section for each volume is 23 μm² per μm³ and ε is 0.62 + 9.5i for the polarisation that absorbs most. By 5 eV that cross-section has risen further, to 52. The sphere's plasmon needs ε₁ near −3.5 and a small ε₂.", "From 4.20 eV to 4.34 eV, ε₁ is negative for one polarisation and positive for another. But to count as hyperbolic it has to be larger in size than ε₂ in both, and no such range is 0.05 eV wide. Within that stretch it comes nearest at 4.27 eV, where ε is 0.53 + 16i along a, −0.56 + 16i along b and 0.17 + 16i along c."]}, "run_times": {"this_property": ["r²SCAN single point with independent-particle optics (12 atoms, 243 k-points, 212 bands, k·p interpolation between the k-points): 3.8 min on 4 vCPUs (AMD EPYC)."]}}